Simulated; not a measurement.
{"formula": "C5H5AgO4", "space_group": "C2/c", "property": "relaxed structure and formation energy", "method": {"name": "r²SCAN+rVV10", "program": "dft", "known_error": "On molecular and organic crystals with hydrogen in our tests, none with a Hubbard U, it put 14 formation energies 0.1 eV per atom below their measured enthalpies, and made volumes 5% too small, on average. Its competing phases and elements may have used any of our builds. Put on one zero, their energies agreed within 0.13 meV per atom in nine of ten, but about one magnetic run in fifty ended in another state."}, "notes": ["The hull is built from a list of measured and predicted phases of these elements, in the same method. Most of those were relaxed by a learned potential and then loosely by DFT, which in a few left the potential's cell as it was.", "In our tests the cohesive energies of 22 transition metals missed by 0.4 eV per atom on average, and a compound carries its elements' errors in proportion.", "The formation energy leaves out zero-point energy, which matters with so much hydrogen.", "An organic compound can lie far above the hull and still keep, since its bonds change only over high barriers.", "The groups are judged by their atoms' distances, and leave out bonds to metals.", "A label such as H1 counts that element's sites, in the structure's order.", "The formation energy is relative to fcc Ag, H₂ molecules, graphite and O₂ molecules.", "Our list of phases has no other structure of this formula, so none was compared.", "r²SCAN+rVV10 puts Cu's and Ag's filled d levels too high, so such a compound's gap is typically 0.6 to 1.1 eV too narrow, and can close."], "values": {"formation_energy_eV_per_atom": -0.537, "energy_above_hull_meV_per_atom": 204, "cohesive_energy_eV_per_atom": 4.86, "band_gap_eV": 3.11, "gap_is_direct": false, "least_direct_gap_eV": 3.56, "density_g_per_cm3": 2.64, "volume_Å3_per_atom": 9.92, "magnetic_order": "none", "covalent_groups_of_non_metals_per_formula_unit": {"C5H5O4": 1}, "dimensions_of_bonding": 2, "is_polar": false, "nearest_neighbours_Å": {"H–C": 1.09, "C–O": 1.21, "Ag–O": 2.19}, "neighbours": {"Ag": "4 O at 2.19 to 2.66 Å and 1 Ag at 2.72 Å [AgO₄, with angles of 78 to 168°; 2 more O at 3.13 Å]", "H1, H2, H3, H4 and H5": "1 C at 1.09 Å", "C1": "2 O at 1.25 and 1.26 Å (126° apart) and 1 C at 1.53 Å", "C2": "1 H at 1.09 Å, 1 O at 1.44 Å and 2 C at 1.53 and 1.54 Å", "C3 and C5": "2 H at 1.09 Å (109° apart) and 2 C at 1.50 to 1.54 Å (C–C–C 102 to 104°)", "C4": "2 O at 1.21 and 1.36 Å (121° apart) and 1 C at 1.50 Å", "O1": "1 C at 1.26 Å and 2 Ag at 2.26 and 2.38 Å", "O2": "1 C at 1.25 Å and 1 Ag at 2.19 Å (C–O–Ag 117°)", "O3": "2 C at 1.36 and 1.44 Å (109° apart) and 1 Ag at 2.66 Å", "O4": "1 C at 1.21 Å"}, "shortest_distances_of_other_pairs_Å": {"Ag–C": 2.97}, "lowest_mixture_of_other_formulas": [{"formula": "H2O", "space_group": "R-3", "share_of_atoms": 0.5, "formation_energy_eV_per_atom": -1.067, "structure_is_from": "the Materials Project"}, {"formula": "C", "share_of_atoms": 0.283}, {"formula": "CO2", "space_group": "Pa-3", "share_of_atoms": 0.15, "formation_energy_eV_per_atom": -1.384, "structure_is_from": "the Materials Project"}, {"formula": "Ag", "share_of_atoms": 0.067}], "energy_above_that_mixture_meV_per_atom": 204}, "structure": {"cell": {"a": 23.092, "b": 5.409, "c": 9.851, "beta": 104.58}, "sites": [["Ag", "8f", 0.0186, 0.2044, 0.4427], ["H", "8f", 0.0821, 0.4076, 0.2383], ["H", "8f", 0.1651, 0.4587, 0.982], ["H", "8f", 0.1878, 0.39, 0.3436], ["H", "8f", 0.1946, 0.06, 0.9118], ["H", "8f", 0.2444, 0.2377, 0.8403], ["C", "8f", 0.065, 0.2557, 0.8433], ["C", "8f", 0.1038, 0.4169, 0.7744], ["C", "8f", 0.1667, 0.4443, 0.8728], ["C", "8f", 0.1622, 0.1384, 0.6954], ["C", "8f", 0.1976, 0.2103, 0.8399], ["O", "8f", 0.0361, 0.3662, 0.9186], ["O", "8f", 0.0667, 0.0276, 0.8245], ["O", "8f", 0.1137, 0.2879, 0.654], ["O", "8f", 0.1723, -0.0216, 0.6194]], "relaxed_in": "r²SCAN+rVV10", "before_relaxation": {"source": "a measured one from the Crystallography Open Database", "space_group": "C2/c", "cell": {"a": 23.766, "b": 5.466, "c": 10.128, "beta": 102.58}, "sites": [["Ag", "8f", 0.023, 0.209, 0.4539], ["H", "8f", 0.0845, 0.4387, 0.2538], ["H", "8f", 0.1601, 0.4481, 0.9655], ["H", "8f", 0.1792, 0.404, 0.3521], ["H", "8f", 0.1938, 0.0934, 0.8994], ["H", "8f", 0.2338, 0.2633, 0.8385], ["C", "8f", 0.0645, 0.2515, 0.8484], ["C", "8f", 0.1025, 0.4099, 0.7802], ["C", "8f", 0.162, 0.444, 0.873], ["C", "8f", 0.164, 0.156, 0.6998], ["C", "8f", 0.1947, 0.226, 0.8374], ["O", "8f", 0.0352, 0.3605, 0.918], ["O", "8f", 0.0659, 0.0249, 0.832], ["O", "8f", 0.1139, 0.2839, 0.6633], ["O", "8f", 0.1781, 0.014, 0.6226]]}}, "measured": ["Measured at 296 K: a = 23.766 Å, b = 5.466 Å, c = 10.128 Å and β = 102.58° (Nomiya et al., Journal of the Chemical Society, Dalton Transactions, 2000; COD 7009316). The relaxed volume is 7.3% smaller. In the measured cell, the relaxed fractional coordinates put every atom within 0.29 Å of its measured place."], "notes_on_the_results": {"notes": ["DFT reaches this structure both by itself and after a learned potential has taken the relaxation's first steps. No distortion of lower symmetry was looked for, except any that an order of spins or orbitals brings, so the crystal may be unstable against one.", "Its volume ends 7% smaller than in the measured structure from which it began. The calculation leaves out thermal and zero-point expansion.", "Through its 4 O, Ag shares an edge with 1 Ag. That count leaves out C.", "The strongest bonds, judged by their lengths, form layers, and the shortest contact between those is H–O at 2.27 Å. Between atoms other than H it is C–O at 3.27 Å.", "No moments survive from a start with parallel spins.", "The band gap is indirect, from the zone-boundary point k = (0.5, 0.5, 0) to Γ. The least direct gap lies at a point near k = (0.04, 0.52, −0.03). Here k is in the reciprocal axes of the conventional cell."]}, "run_times": {"relaxation_and_ground_state": ["The learned potential PET-MAD, first guess at the structure, which DFT may not use (60 atoms): 24 s on 4 vCPUs (AMD EPYC).", "r²SCAN+rVV10 single point, 2 runs (60 atoms, spin-polarised): 15 s (15 k-points) and 17 s (25 k-points) on 16 vCPUs (AMD EPYC).", "r²SCAN+rVV10 relaxation, 3 runs (60 atoms): from 22 s (10 k-points, 13 steps) to 39 s (15 k-points, 17 steps) on 16 vCPUs (AMD EPYC), summing to 86 s.", "r²SCAN+rVV10 single point with band energies, 3 runs (60 atoms, 25 k-points): from 13 s (bands at 15 k-points) to 28 s (bands at 63 k-points) on 16 vCPUs (AMD EPYC), summing to 59 s.", "Together these used 49 vCPU-minutes."]}}